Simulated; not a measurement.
{"formula": "ScMn6Al6", "space_group": "Imm2", "property": "electric field gradients and quadrupole couplings", "method": {"name": "r²SCAN", "program": "dft", "known_error": "In our tests on 74 crystals, none a known magnet or with a U, 83 quadrupole couplings lay typically 10% from the measured ones, but small ones can be far off, and in four salts with nearly degenerate d orbitals Fe's Mössbauer splittings were mostly 1.6 to 3 times too large."}, "notes": ["The gradients are for atoms at rest. Vzz is the tensor's principal value of largest size. A coupling is the size of eQVzz/h, for the isotope's tabulated quadrupole moment Q (Stone, IAEA, INDC(NDS)-0833, 2021). A site's number counts its element's sites in the structure's order.", "The gradients are those of the magnetic state, whose order, uneven filling of the orbitals or slight distortion can give a site a gradient or an asymmetry that the structure's symmetry forbids. Where it makes a site's atoms differ, the largest is given. An NQR line leaves out the hyperfine field of that order, which would split it.", "The remaining notes are on the crystal's structure and ground state.", "r²SCAN can give a metal moments that are too large, or that the real one lacks, and can choose the wrong order.", "r²SCAN's large moments on Mn made several metals' volumes over 5% too large in our tests."], "caution": "Some of these results are doubtful; see the notes after them.", "values": {"sites": {"Sc": {"Vzz_1e21_V_per_m2": 0.87, "asymmetry": 0.38, "isotope": "45Sc", "quadrupole_coupling_size_MHz": 4.65, "highest_NQR_line_MHz": 0.98}, "Mn1": {"Vzz_1e21_V_per_m2": -6.1, "asymmetry": 0.9, "isotope": "55Mn", "quadrupole_coupling_size_MHz": 48.7, "highest_NQR_line_MHz": 13.1}, "Mn2": {"Vzz_1e21_V_per_m2": -6.5, "asymmetry": 0.79, "isotope": "55Mn", "quadrupole_coupling_size_MHz": 51.9, "highest_NQR_line_MHz": 14.2}, "Al1": {"Vzz_1e21_V_per_m2": 1.2, "asymmetry": 0.26, "Vzz_axis": "towards a neighbouring Al", "isotope": "27Al", "quadrupole_coupling_size_MHz": 4.26, "highest_NQR_line_MHz": 1.26}, "Al2": {"Vzz_1e21_V_per_m2": -3.25, "asymmetry": 0.61, "Vzz_axis": "along a", "isotope": "27Al", "quadrupole_coupling_size_MHz": 11.5, "highest_NQR_line_MHz": 3.25}, "Al3": {"Vzz_1e21_V_per_m2": -3.11, "asymmetry": 0.8, "Vzz_axis": "along a", "isotope": "27Al", "quadrupole_coupling_size_MHz": 11.0, "highest_NQR_line_MHz": 3.02}}}, "structure": {"cell": {"a": 8.653, "b": 8.92, "c": 5.079}, "sites": [["Sc", "2a", 0, 0, 0], ["Mn", "4c", 0.2384, 0, 0.4875], ["Mn", "8e", 0.2491, 0.2548, 0.7582], ["Al", "4c", 0.3388, 0, 0.9716], ["Al", "4d", 0, 0.1824, 0.5105], ["Al", "4d", 0, 0.3477, 0.0245]], "relaxed_in": "r²SCAN", "starting_structure": "a calculated one from the Alexandria database"}, "ground_state": {"method": "r²SCAN", "program": "dft", "energy_above_hull_meV_per_atom": 51, "magnetic_order": "antiferromagnetic"}, "notes_on_the_results": {"notes": ["By Löwdin's projections, Al1's p orbital along the axis of Vzz holds 0.78 electrons, and the two across it 0.85 each on average; Al2's p orbital along the axis of Vzz holds 1.01 electrons, and the two across it 0.80 each on average; Al3's p orbital along the axis of Vzz holds 0.99 electrons, and the two across it 0.75 each on average. These counts move charge from anions to cations, so they compare only between sites with like neighbours, and to about 0.03 electron. In our tests such counts followed large changes of a gradient, but not always those of about 10%.", "At Sc, Mn1 and Mn2, a coarser mesh of k-points may change the gradient by up to a quarter, or by 0.04 × 10²¹ V/m² where it is small.", "Where the asymmetry is near 1, Vzz's sign and axis say little.", "The remaining notes are on the crystal's structure and ground state.", "The crystal's relaxation began in space group Immm with 13 atoms in the primitive cell, and didn't keep that symmetry."]}, "run_times": {"this_property": ["r²SCAN single point with electric field gradients, 2 runs (26 atoms, spin-polarised): 44 s (128 k-points) and 71 s (250 k-points) on 16 vCPUs (AMD EPYC).", "r²SCAN single point (26 atoms, 224 k-points, spin-polarised): 88 s on 16 vCPUs (AMD EPYC).", "Together these used 54 vCPU-minutes."]}}